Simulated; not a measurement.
{"property": "XPS core-level shifts at a defect", "host": "monoclinic HfO₂", "formula": "HfO2", "space_group": "P2_1/c", "defect": "La on a site of Hf next to W on a site of Hf", "symbol": "La_Hf–W_Hf(+1)", "charge": 1, "series": ["Core-level shifts of W in monoclinic HfO₂", "Core-level shifts of the host's atoms around a guest on a site of Hf next to W on a site of Hf in monoclinic HfO₂"], "method": "Every value is calculated by DFT, and not measured, in the plane-wave PAW program VASP 6.6.1. The cell has 144 sites, on a lattice from r²SCAN in our DFT code, with one mean-value k-point, a cutoff of 410 eV and the PAW files Hf_sv_GW, La, O and W_sv. The start is the lowest state of this charge in an earlier search of many sites, shapes and spins, in r²SCAN and HSE06. Its relaxation is in the meta-GGA r²SCAN, as a closed shell. That state's bonds, charges and core levels are used to choose at most three atoms, within 5.5 Å of the defect. On that structure, r²SCAN, the screened hybrid HSE06 and the GGA PBEsol give each one's binding energy as the difference of two total energies (ΔSCF), without and with a whole core hole. Its electron leaves the cell, the valence electrons relax, and the atoms and the other core electrons are held. The hole has no spin, and there is no spin–orbit coupling. Such an energy holds a constant of the PAW file, so only its shift is given, from a reference in the same supercell. Our own code aligns each cell with the perfect one by its far atoms' core levels, and takes out the potential of a charged defect's images, as Kumagai and Oba's point charges (Phys. Rev. B 89, 195205) in the crystal's calculated static permittivity. Bader charges are from critic2, with the smooth valence density summed in the whole density's basins, so they can differ from all-electron ones. The warm-ups start from neutral atoms' density, which in a charged cell draws a harmless warning from VASP's mixer (BRMIX).", "definitions": "A positive shift is to a higher binding energy. It's that between two peaks of one sample, with one Fermi level, in the limit of few defects. A defect that moves the Fermi level also moves all the peaks together, which isn't counted. A charged defect's own potential is counted, with no screening by free carriers or by a nearby defect of the other sign. The initial-state part is from the Kohn–Sham core level in the ground state, and the screening part is the rest, which is negative where the electrons screen the hole better than at the reference. The final state is the one that an SCF with a closed shell reached, and there are no satellites, widths or intensities. Few atoms lie beside a dilute defect, so a shift doesn't show that its peak could be seen. A small v is a vacancy.", "lab_check": "This method missed its lab check, whose mark was a mean miss of 25%. On 36 shifts of a host's atom with one or two known bonds changed, r²SCAN's mean miss was 0.63 eV, or 56% of the measured shifts' mean size (59% in HSE06 and 52% in PBEsol). Of the 34 that were measured at 0.3 eV or more, it gave 33 the right sign and 1 almost no shift, but it gave the smaller shift of Si–H in silicon the wrong sign. All are lines of O, C, Si, Ge or As, so no metal's line was checked, and none was measured at a lone defect in a bulk crystal. They are of the same bond at a surface, at an interface or in a film, where its strain, screening and charge differ. Our shift was too large in 13 of the 14 where our defect was charged (mostly O–H), and too small in 15 of the 22 where it was neutral. On 6 shifts between two forms of a guest, mostly in heavily doped or implanted samples, r²SCAN's mean miss was 2.55 eV (89%), with every sign right. Most of that miss is from two shifts in SiO₂ between forms of opposite charge, which it made about 2.5 times too large.", "known_error": "In our tests in r²SCAN, a cell about twice as large moved 35 shifts at 16 charged defects by a mean 0.02 eV (1.5% of their mean size) and at most 0.08, and 12 shifts at 6 neutral ones by a mean 0.04 eV (6%) and at most 0.15, at a deep defect in silicon. A cutoff of 600 eV with harder PAW files for the light elements moved 20 shifts by a mean 0.01 eV (0.7%). Like atoms' core levels in the perfect cells differ by up to 0.04 eV, and mostly by under 0.01, so a shift of under 0.1 eV means little. Searching 61 defects again, with three times the random moves, found a lower state at 7 of their 183 stable charges (4%).", "notes": ["La's own line isn't given, as charge that falls into its 4f shell splits that line."], "lines": [{"line": "W 4f", "atom": "W2", "which": "the defect's own W", "neighbours_in_r²SCAN": "7 O at 1.86 to 2.24 Å", "Bader_charge_in_r²SCAN_e": 3.03, "against": "the line of W_Hf(+2) in the same crystal", "shift_eV": {"r²SCAN": -0.34, "HSE06": -0.36, "PBEsol": -0.33}, "agreement_between_methods": "The three methods agree on the sign. They span 0.03 eV, or 9% of their mean size.", "parts_in_r²SCAN_eV": {"initial_state": -0.38, "screening": 0.04}, "alignment_and_images_included_in_r²SCAN_eV": -0.11, "reference_sites_in_r²SCAN": [{"neighbours": "7 O at 1.87 to 2.19 Å", "Bader_charge_e": 3.05}]}, {"line": "O 1s", "atom": "O3", "which": "the O whose bonds the defect changes most, or one of several such, which is on or near a site of its own, 1.9 Å from the nearest part of the defect", "neighbours_in_r²SCAN": "1 W at 1.86 Å, 1 Hf at 2.23 Å and 1 La at 2.48 Å", "Bader_charge_in_r²SCAN_e": -1.13, "against": "the line of O on the same kind of site in the perfect crystal", "shift_eV": {"r²SCAN": 0.78, "HSE06": 0.83, "PBEsol": 0.74}, "shift_from_the_mean_line_of_all_its_sites_eV": {"r²SCAN": 0.54, "HSE06": 0.57, "PBEsol": 0.5}, "agreement_between_methods": "The three methods agree on the sign. They span 0.09 eV, or 11% of their mean size.", "parts_in_r²SCAN_eV": {"initial_state": 1.27, "screening": -0.49}, "alignment_and_images_included_in_r²SCAN_eV": 0.24, "reference_sites_in_r²SCAN": [{"share": 0.5, "neighbours": "4 Hf at 2.14 to 2.25 Å", "Bader_charge_e": -1.35, "shift_from_the_mean_eV": 0.24}, {"is_this_atom's": true, "share": 0.5, "neighbours": "3 Hf at 2.04 to 2.14 Å", "Bader_charge_e": -1.29, "shift_from_the_mean_eV": -0.24}]}, {"line": "O 1s", "atom": "O4", "which": "of the O at and around the defect, the one with the largest initial-state shift, which is on or near a site of its own, 1.9 Å from the nearest part of the defect", "neighbours_in_r²SCAN": "1 W at 1.89 Å and 2 Hf at 2.21 to 2.24 Å", "Bader_charge_in_r²SCAN_e": -1.17, "against": "the line of O on the same kind of site in the perfect crystal", "shift_eV": {"r²SCAN": 1.07, "HSE06": 1.13, "PBEsol": 1.0}, "shift_from_the_mean_line_of_all_its_sites_eV": {"r²SCAN": 0.83, "HSE06": 0.87, "PBEsol": 0.76}, "agreement_between_methods": "The three methods agree on the sign. They span 0.13 eV, or 12% of their mean size.", "parts_in_r²SCAN_eV": {"initial_state": 1.44, "screening": -0.37}, "alignment_and_images_included_in_r²SCAN_eV": 0.24, "reference_sites_in_r²SCAN": [{"share": 0.5, "neighbours": "4 Hf at 2.14 to 2.25 Å", "Bader_charge_e": -1.35, "shift_from_the_mean_eV": 0.24}, {"is_this_atom's": true, "share": 0.5, "neighbours": "3 Hf at 2.04 to 2.14 Å", "Bader_charge_e": -1.29, "shift_from_the_mean_eV": -0.24}]}], "structure_in_r²SCAN": {"shape": "One La lies on a 7-fold site of Hf, with 7 O at 2.24 to 2.48 Å. One W lies on a 7-fold site of Hf, with 7 O at 1.86 to 2.24 Å. Those two atoms are 3.39 Å apart.", "largest_force_eV_per_Å": 0.03, "triplet_above_the_closed_shell_at_this_structure_and_k_point_eV": 3.07, "nearest_and_most_shifted_atoms": {"columns": "atom, x, y and z (Å from the defect's middle), Bader charge (e), and initial-state shift (eV; Hf 4f, O 1s and W 4f) from its own site in the perfect crystal, or for one of the defect's own atoms from its reference", "rows": ["La1 -1.213 -0.192 -1.167 +2.15 –", "W2 1.213 0.192 1.167 +3.03 -0.38", "O3 -0.291 -0.889 1.031 -1.13 +1.27", "O4 0.068 1.581 1.752 -1.17 +1.44", "O5 0.761 0.785 -0.611 -1.20 +0.91", "O6 1.856 -1.227 2.438 -1.27 +0.86", "O7 2.856 1.156 0.311 -1.27 +0.39", "O8 2.248 1.151 2.715 -1.28 +0.81", "O9 -0.095 -2.014 -1.825 -1.28 -0.23", "O10 2.230 -1.383 -0.067 -1.32 +0.33", "O11 -2.082 1.327 -2.644 -1.34 -0.04", "O12 -2.862 -1.479 0.021 -1.35 +0.03", "O13 -2.475 1.375 0.174 -1.34 +0.07", "O14 -2.493 -1.415 -2.832 -1.34 -0.11", "Hf15 0.749 2.324 3.747 +2.65 +0.27", "Hf16 3.452 2.748 1.551 +2.64 +0.05", "Hf17 -1.752 -2.477 1.576 +2.66 +0.41"]}, "references": {"W_Hf(+2)": "One W lies on a 7-fold site of Hf, with 7 O at 1.87 to 2.19 Å."}, "primitive_cell_Å": ["5.1136 0.0000 -0.0068", "0.0000 5.1816 0.0000", "-0.8647 0.0000 5.2237"], "supercell_matrix": [[-1, 2, -1], [1, 2, 1], [2, -1, -1]], "nearest_image_Å": 12.4}, "run_times": ["r²SCAN relaxation in VASP, with core levels and a triplet's single point, 2 runs (144 atoms): 991 to 1,126 s each on 16 vCPUs (Intel Xeon).", "r²SCAN relaxation of the perfect cell in VASP, with core levels and Bader charges (144 atoms): 341 s on 16 vCPUs (AMD EPYC).", "r²SCAN single point in VASP, and its Bader charges in critic2, 3 runs (144 atoms): 242 to 377 s each on 16 vCPUs (AMD EPYC, Intel Xeon).", "r²SCAN single points without a core hole and with each, in VASP, from a semilocal warm-up, 3 runs (144 atoms): 600 to 1,543 s each on 16 vCPUs (AMD EPYC, Intel Xeon).", "HSE06 single point without a core hole, in VASP, from a semilocal warm-up, 3 runs (144 atoms): 1,089 to 1,674 s each on 16 vCPUs (Intel Xeon).", "HSE06 single point with a core hole, in VASP, from a semilocal warm-up, 6 runs (144 atoms): 1,254 to 3,060 s each on 16 vCPUs (AMD EPYC, Intel Xeon).", "PBEsol single points without a core hole and with each, in VASP, from a semilocal warm-up, 3 runs (144 atoms): 336 to 1,188 s each on 16 vCPUs (AMD EPYC, Intel Xeon).", "PBEsol single point without a core hole, in VASP, from a semilocal warm-up (144 atoms): 222 s on 16 vCPUs (AMD EPYC)."]}